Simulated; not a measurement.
{"formula": "Y3GaS6", "space_group": "Cmc2_1", "property": "point defect", "of": {"defect": "Ga vacancy"}, "method": {"name": "r²SCAN supercell at one k-point, searched from several starting structures in PBEsol, corrected for its size, and set against HSE06's band edges", "program": "VASP 6.6.1, with our DFT code for the band edges and the permittivity, and pydefect 0.10.1 for the correction", "known_error": "This sort of defect wasn't checked systematically, but donors' levels deeper than 0.1 eV were 0.4 eV from measured ones on average, and anion vacancies' 0.6 eV; formation energies were 0.5 eV off for Schottky and Frenkel pairs, nearly all in halides, and a like calculation of neutral oxygen vacancies was 0.8 eV off."}, "notes": ["Charges from +3 to −3 were calculated, in a supercell of 60 atoms whose images lie 10.7 Å apart. There, at one mean-value k-point, away from Γ, VASP relaxed 46 defect structures with PBEsol, and then, with r²SCAN, the best at each charge that the defect held. A relaxation stops, often at its first step in the second functional, once it is predicted to gain under 4 meV more in the first or 8 meV in the second, and that gain is counted. One that runs out of steps may have up to 50 meV left. The size correction (after Kumagai and Oba) uses a static permittivity of 12.3 to 13.3 by axis.", "At a charge of −1 or above, the vacancy's holes can bond the anions around it in many ways. So further starting structures brought those anions together, or moved one towards the empty site. The most promising new structures, if any, were also relaxed in r²SCAN, and count where it finds them clearly lower. A still lower one isn't ruled out.", "The remaining notes are on the crystal's structure and ground state.", "The gap in r²SCAN is typically 20 to 30% too narrow, by our tests."], "caution": "Some of these results are doubtful; see the notes after them.", "values": {"host_band_gap_eV": 3.1, "stable_charges": [3, 1, -1, -3], "transition_levels": [{"charges": "+3/+1", "above_valence_band_eV": 0.46, "below_conduction_band_eV": 2.64}, {"charges": "+1/-1", "above_valence_band_eV": 1.28, "below_conduction_band_eV": 1.82}, {"charges": "-1/-3", "above_valence_band_eV": 1.54, "below_conduction_band_eV": 1.55}], "formation_energy_with_fermi_level_at_valence_band_top_eV": {"+3": 0.06, "+2": 0.63, "+1": 0.97, "0": 2.65, "-1": 3.52, "-3": 6.61}, "formation_energy_with_fermi_level_in_mid_gap_eV": 1.97, "growth_for_these_energies": {"favours_the_defect": "most", "chemical_potentials_from_elements_at_0_K_eV": {"Ga": -2.11}, "in_equilibrium_with": ["elemental S", "solid Y₂S₃ (structure by analogy)"]}, "opposite_growth": {"chemical_potentials_from_elements_at_0_K_eV": {"Ga": -0.45}, "in_equilibrium_with": ["solid Y₂S₃ (structure by analogy)", "solid GaS from the Materials Project"], "adds_to_formation_energy_eV": 1.66}}, "structure": {"cell": {"a": 10.694, "b": 13.287, "c": 6.451}, "sites": [["Y", "4a", 0, 0.0984, 0], ["Y", "8b", 0.185, 0.4002, 0.0875], ["Ga", "4a", 0, 0.2996, 0.6251], ["S", "4a", 0, 0.2832, 0.2758], ["S", "4a", 0, 0.459, 0.7691], ["S", "8b", 0.1626, 0.03, 0.2928], ["S", "8b", 0.1647, 0.2331, 0.8025]], "relaxed_in": "r²SCAN", "starting_structure": "a calculated one from the Materials Project"}, "ground_state": {"method": "r²SCAN", "program": "our DFT code", "energy_above_hull_meV_per_atom": 0, "magnetic_order": "none"}, "notes_on_the_results": {"notes": ["Aligned by the mean electrostatic potential, HSE06's valence-band top lies 0.39 eV below r²SCAN's, and its conduction-band bottom 0.19 eV above r²SCAN's, whose gap is 2.52 eV with the supercell's settings. Unless it is said below, a deep level stays put while those edges move, so its depth changes by that edge's shift.", "The level (+3/+1) takes more than one electron at once (negative U), and there the charge +2 lies 0.12 eV higher. The level (+1/−1) takes more than one electron at once (negative U), and there the charge 0 lies 0.40 eV higher. The level (−1/−3) takes more than one electron at once (negative U), and there the charge −2 lies 0.11 eV higher with its hole self-trapped (and its self-interaction taken out).", "At a charge of −3, its 4 nearest S (at first 2.26 to 2.31 Å away) move about 0.2 Å outwards. At a charge of −1, its 4 nearest S (at first 2.26 to 2.31 Å away) move by up to 0.4 Å outwards and 0.6 Å inwards, and two S have formed a bond of 2.10 Å. At a charge of +1, one S atom nearby moves 2.4 Å, into the empty site, and then has 2 S at 2.08 Å. At a charge of +3, one S atom nearby moves 2.5 Å, into the empty site, and then has 3 S at 2.05 to 2.10 Å.", "The following capture's numbers are only for information, and aren't settled, since one of its two states is never stable. At a charge of −2 the defect can capture an electron from the conduction-band bottom, which frees 1.66 eV. The atoms then move, by 3.1 amu^½ Å in mass-weighted distance, and give 0.64 eV to phonons, so the emission peaks at 1.02 eV. Of that relaxation, 0.16 eV is the correction for the cell's size, mostly for the ions' polarisation beyond it. The motion and its forces are only those within the cell. By the forces that set off that motion, the phonons' mean energy is 26 meV, and so the Huang–Rhys factor is 25. That makes the band 0.30 eV wide at half its height in the cold, and 0.45 eV at 300 K. The two states' parabolas cross 0.41 eV up, which is the classical barrier to capture without light. Any error in HSE06's gap passes into these energies. This capture is at the level (−2/−3), 1.43 eV above the valence-band top and 1.66 eV below the conduction-band bottom. That isn't among the levels above, since the state at a charge of −2 misses being stable by 0.11 eV where it comes nearest. In that state the hole traps itself. It is shared by two S, which close from 3.37 to 3.09 Å and hold 49% and 20% of its orbital.", "With the Fermi level at the valence-band top, the formation energy is 5.18 eV at a charge of −2. By these runs that charge is never stable.", "With the Fermi level less than 0.89 eV below the conduction-band bottom its energy is below zero, so it would form until it had pushed the Fermi level back.", "The size correction reaches 1.6 eV, so the energy at a charge of −3 is less sure. At a charge of +3 it has in effect become S on Ga's site beside a vacancy of S. No barrier to that change was calculated, so a plain vacancy may persist, with other levels. Only the nearest neighbours are listed, so longer bonds may be left out. HSE06 often makes so wide a gap too narrow, by a few tenths of an eV or, in the widest, by over 2 eV, so levels may lie further from one edge or both than is given, and one just inside the true gap may be missed. The edges' error also passes into the formation energies of charged states, and of those with a shallow or localised carrier."]}, "run_times": {"this_property": ["Our DFT code, r²SCAN single point (20 atoms, 24 k-points): 18 s on 4 vCPUs (AMD EPYC).", "Our DFT code, HSE06 single point with band energies (20 atoms, 36 k-points, bands at 3 k-points): 2.4 min on 32 vCPUs (AMD EPYC).", "Our DFT code, r²SCAN single point with band energies (20 atoms, 54 k-points, bands at 4 k-points): 39 s on 4 vCPUs (AMD EPYC).", "Our DFT code, r²SCAN DFPT Γ-point phonons, permittivity and Born charges with their ground state (20 atoms, 48 k-points, further k-points of its own for the field's response): 91 s on 16 vCPUs (AMD EPYC).", "pydefect, finite-size charge corrections, 59 runs: 1 to 4 s each on 4 vCPUs, summing to 2.1 min.", "Its runs, timed or not, include those on the perfect crystal, and any on an element, but not those behind its hull of competing phases."]}}